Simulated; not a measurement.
{"material": "amorphous In₀.₆Sr₀.₄O₁.₃ on 4H-SiC", "family": "amorphous insulators on GaN and silicon carbide", "design": {"channel": "4H-SiC", "host": "In", "guest": "Sr", "share": 0.4, "nitrogen": 0}, "what": "band alignment of amorphous In₀.₆Sr₀.₄O₁.₃ on 4H-SiC(0001)", "method": "The line-up is the mean of 10 stacks in r²SCAN, and the insulator's edges are the median of 6 vibrating cells in dielectric-dependent PBE0. All were quenched with the learned potential PET-MAD. The channel's edges are HSE06's, with spin–orbit coupling. The code is our DFT code, but for the channel's lattice and spin–orbit shift and the permittivity, which are VASP's. The interfaces are abrupt, with no interlayer. A stack has a gap if r²SCAN gives it over 0.3 eV at its one k-point. The others are averaged in, and the barriers are unsound if they are the majority. The optical permittivity is from r²SCAN in VASP.", "check_against_measurements": {"summary": "Barriers for holes were compared with 18 photoemission values from three groups, mostly of simple oxides on GaN. A change of insulator within one group's values was 0.63 eV off, against 1.03 eV for predicting no change, but among the metal oxides alone it was hardly better than predicting no change. Barriers for electrons failed the same check (1.6 eV off, no better than no change), and oxynitrides, the interface's own dipole and the other properties are unchecked.", "properties": {"barrier for holes": {"bar": "missed, with an error in a change of 0.63 eV, where 0.5 was allowed and predicting no change gives 1.03", "least_change_taken_as_resolved": "0.65 eV"}}, "failed": {"barrier for electrons": "an error in a change of 1.63 eV, against a bar of 0.50 and 1.60 for predicting no change"}}, "known_limit": "Against 12 measured cases on GaN and SiC, ten of this method's conduction edges were within about 0.8 eV, as often high as low. MgO's was about 3 eV too low, and that of an oxide of Al and Ti 1.5 eV too high. So a change in the barrier for electrons between insulators was no better than predicting none.", "caveats": ["By our own rule, a cell is partly crystallised if its cations' strongest Bragg peak is over half a perfect crystal's. Glassy ones have 0.15 to 0.4 of it, and some lie between.", "The hybrid's gaps of these glasses can miss those of real films by about 2 eV either way. Silica's is 9.9 eV against a measured 8.9 (Afanas'ev and Stesmans, 2000), and MgO's barriers on GaN are 2.3 eV for holes and 0.1 for electrons, against a measured 1.2 and 2.8 (Supardan and colleagues, 2019)."], "percent_of_stacks_with_a_gap": 30.0, "channel_gap_ev": 3.137, "values": {"electron_barrier_ev": null, "hole_barrier_ev": null, "insulator_gap_ev": 3.508, "density_g_cm3": 5.531, "optical_permittivity": 3.807}, "standard_errors_of_sampling": {"electron_barrier_ev": 0.132, "hole_barrier_ev": 0.135, "insulator_gap_ev": 0.069, "density_g_cm3": 0.041, "optical_permittivity": 0.022}, "partly_crystallised_but_counted_with_the_rest": {"stacks": "0 of 10", "cells_of_the_glass": "0 of 6"}, "definitions": "The barrier for holes is the channel's valence edge less the insulator's, and that for electrons is the insulator's conduction edge less the channel's. By our own rule, the glass's valence edge passes over one filled level for every 20 anions, which in oxides usually puts it 0.2 to 0.7 eV under the highest, and with nitrogen can put it further. Its conduction edge passes over up to as many empty levels that are spread over fewer than ten atoms.", "notes_on_the_results": {"why_null": "Most of this design's stacks have no gap, so charge can cross their interfaces and pin the line-up. The mean barriers are left null, as are those of each stack with no gap."}, "run_times": ["r²SCAN and HSE06 on the channel's crystal in our DFT code (8 atoms): 8 s on 16 vCPUs (Intel Xeon).", "melt, quench and vibrations of the glass with PET-MAD, 6 runs (115 atoms): 1,625 to 1,977 s each on 4 vCPUs (AMD EPYC).", "r²SCAN relaxation of the glass in our DFT code, 6 runs (115 atoms): 126 to 589 s each on 16 vCPUs (AMD EPYC, Intel Xeon).", "levels of the glass in our DFT code, once with HSE06 and twice with dielectric-dependent PBE0, 6 runs (115 atoms): 417 to 945 s each on 16 vCPUs (AMD EPYC, Intel Xeon).", "melt and quench of the insulator on the channel with PET-MAD, 10 runs (279 atoms): 686 to 2,121 s each on 16 vCPUs (AMD EPYC, Intel Xeon).", "r²SCAN relaxation of the stack in our DFT code, 10 runs (375 atoms): 312 to 957 s each on 16 vCPUs (AMD EPYC, Intel Xeon)."]}